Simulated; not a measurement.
{"formula": "Ba2CuGa3", "space_group": "Pmm2", "property": "plasma frequency and Fermi velocity", "method": {"name": "r²SCAN", "program": "The DFT code and BoltzTraP2 26.3.1", "known_error": "In our tests on 28 metals, its plasma frequencies missed the measured ones by 13% in the median and were mostly too high, most of all in the magnets Fe and FeSn, at 1.7 and 2.6 times the measured."}, "notes": ["BoltzTraP2 interpolated the bands from 1364 irreducible k-points. The sums over the Fermi surface are at 300 K, without spin–orbit coupling. The plasma frequency is Drude's, unscreened. All electrons are taken to have one mean free path λ, which isn't calculated. Correlations that make electrons heavier are left out.", "These are the figures of the magnetic order that is given, and can change much with that order.", "The remaining notes are on the crystal's structure and ground state.", "r²SCAN can give a metal moments that are too large, or that the real one lacks, and can choose the wrong order."], "structure": {"cell": {"a": 4.362, "b": 5.004, "c": 7.646}, "sites": [["Ba", "1a", 0, 0, 0], ["Ba", "1c", 0.5, 0, 0.4949], ["Cu", "1b", 0, 0.5, 0.3327], ["Ga", "1b", 0, 0.5, 0.6609], ["Ga", "1d", 0.5, 0.5, 0.1674], ["Ga", "1d", 0.5, 0.5, 0.8306]], "relaxed_in": "r²SCAN", "starting_structure": "a calculated one from the Alexandria database"}, "values": {"plasma_frequency_eV": 3.29, "rms_fermi_velocity_1e5_m_per_s": 4.81, "resistivity_times_mean_free_path_1e-16_ohm_m2": 25.6, "lowest_plasma_frequency_eV": 1.69, "highest_plasma_frequency_eV": 3.91, "resistivity_times_mean_free_path_along_best_axis_1e-16_ohm_m2": 19.9, "resistivity_times_mean_free_path_along_worst_axis_1e-16_ohm_m2": 54.5, "spin_polarisation_of_current_percent": -5}, "ground_state": {"method": "r²SCAN", "program": "dft", "energy_above_hull_meV_per_atom": 62, "magnetic_order": "ferromagnetic", "kind_of_order_is_decided_in_this_method": false}, "notes_on_the_results": {"notes": ["The plasma frequency is 3.91 eV along c, 3.77 along a and 1.69 along b, with a root mean square of 3.29.", "The resistivity times λ is 19.9 × 10⁻¹⁶ Ω m² along a, 20.6 along c and 54.5 along b, with a harmonic mean of 25.6.", "The mean plasma frequency is 2.26 eV for the majority spin and 2.38 eV for the minority spin, which add in squares. In these sums the two spins have 0.15 and 0.34 states per eV and atom, with root-mean-square velocities of 5.94 and 4.20 × 10⁵ m/s. With one relaxation time, the current's spin polarisation is 5%, in favour of the minority spin."]}, "run_times": {"this_property": ["r²SCAN single point with band energies, 7 runs (6 atoms, 540 k-points, spin-polarised): from 21 s (bands at 90 k-points) to 63 s (bands at 1,364 k-points) on 16 vCPUs (AMD EPYC), summing to 4.1 min.", "BoltzTraP2, band interpolation and Boltzmann transport, 4 runs (6 atoms, 10 bands): from 9 s (90 irreducible k-points) to 29 s (1,364 irreducible k-points) on 4 vCPUs (Intel Xeon), summing to 62 s.", "Together these used 70 vCPU-minutes."]}}